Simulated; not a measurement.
{"formula": "NiFe2Te2", "space_group": "Ibam", "property": "relaxed structure and formation energy", "method": {"name": "r²SCAN+rVV10", "program": "dft", "known_error": "On layered crystals in our tests, it missed measured formation enthalpies by 0.08 eV per atom and volumes by 1.9% on average. Its competing phases and elements may have used any of our builds. Put on one zero, their energies agreed within 0.13 meV per atom in nine of ten, but about one magnetic run in fifty ended in another state."}, "notes": ["A learned potential took the relaxation's first steps, and DFT finished it. No distortion of lower symmetry was looked for, except any that an order of spins or orbitals brings, so the crystal may be unstable against one.", "The values with spin–orbit coupling rest on a further run, with no atom moved and the spins started along c. All the others leave it out.", "The hull is built from a list of measured and predicted phases of these elements, in the same method. Most of those were relaxed by a learned potential and then loosely by DFT, which in a few left the potential's cell as it was.", "In our tests the cohesive energies of 22 transition metals missed by 0.4 eV per atom on average, and a compound carries its elements' errors in proportion.", "The formation energy is relative to ferromagnetic fcc Ni, ferromagnetic bcc Fe and trigonal Te.", "Our list of phases has no other structure of this formula, so none was compared.", "r²SCAN+rVV10 can give a metal moments that are too large, or that the real one lacks, and can choose the wrong order."], "caution": "Some of these results are doubtful; see the notes after them.", "values": {"formation_energy_eV_per_atom": -0.088, "energy_above_hull_meV_per_atom": 62, "cohesive_energy_eV_per_atom": 4.04, "band_gap_eV": 0.0, "states_at_fermi_level_per_eV_per_atom": 0.08, "unenhanced_sommerfeld_coefficient_mJ_per_K2_per_mol_of_atoms": 0.19, "density_g_per_cm3": 7.0, "volume_Å3_per_atom": 20.19, "magnetic_order": "antiferromagnetic", "kind_of_order_is_decided_in_this_method": true, "net_moment_μB_per_formula_unit": 0.0, "formation_energy_with_spin_orbit_eV_per_atom": -0.081, "band_gap_with_spin_orbit_eV": 0.0, "states_at_fermi_level_with_spin_orbit_per_eV_per_atom": 0.08, "dimensions_of_bonding": 2, "is_polar": false, "nearest_neighbours_Å": {"Ni–Ni": 2.35, "Fe–Fe": 2.42, "Ni–Te": 2.64}, "neighbours": {"Ni": "2 Ni at 2.35 Å, 4 Fe at 2.59 Å and 4 Te at 2.64 Å", "Fe": "5 Fe (1 at 2.42, 2 at 2.84 and 2 at 2.97 Å), 2 Ni at 2.59 Å and 4 Te (2 at 2.68, 1 at 2.74 and 1 at 2.76 Å)", "Te": "2 Ni at 2.64 Å and 4 Fe (2 at 2.68, 1 at 2.74 and 1 at 2.76 Å)"}, "lowest_mixture_of_other_formulas": [{"formula": "NiTe2", "space_group": "P-3m1", "share_of_atoms": 0.529, "formation_energy_eV_per_atom": -0.245, "structure_is_from": "the Materials Project"}, {"formula": "Fe15Ni", "space_group": "Pm-3m", "share_of_atoms": 0.377, "formation_energy_eV_per_atom": -0.03, "structure_is_by_analogy": true}, {"formula": "FeTe", "space_group": "Cmme", "share_of_atoms": 0.094, "formation_energy_eV_per_atom": -0.103, "structure_is_from": "the Materials Project"}], "energy_above_that_mixture_meV_per_atom": 62}, "structure": {"cell": {"a": 6.13, "b": 14.004, "c": 4.703}, "sites": [["Ni", "4a", 0, 0, 0.25], ["Fe", "8j", 0.1477, 0.4429, 0], ["Te", "8j", 0.2368, 0.1335, 0]], "relaxed_in": "r²SCAN+rVV10", "before_relaxation": {"source": "a calculated one from the Alexandria database", "space_group": "Ibam", "cell": {"a": 6.041, "b": 14.329, "c": 4.649}, "sites": [["Ni", "4a", 0, 0, 0.25], ["Fe", "8j", 0.1349, 0.4436, 0], ["Te", "8j", 0.2365, 0.1318, 0]]}}, "notes_on_the_results": {"notes": ["The states at the Fermi level are averaged over about 0.1 eV. Its bands overlap so little that this average may be what gives it most of them, so they and the Sommerfeld coefficient are only rough.", "Through its 4 Te, Ni shares edges with 2 Ni and 4 Fe, and corners with 8 Fe. Through its 4 Te, Fe shares edges with 2 Ni and 5 Fe, and corners with 4 Ni and 2 Fe (Fe–Te–Fe 123°).", "The strongest bonds, judged by their lengths, form layers, and the shortest contact between those is Te–Te at 4.03 Å.", "In its magnetic order, a distortion shifts atoms by up to 0.07 Å, which is averaged out in the structure that is given.", "Any gap is under 0.05 eV, as the valence and conduction bands touch or nearly do. They are at most 0.04 eV apart.", "With spin–orbit coupling any gap is at most 0.03 eV.", "Its bands, in r²SCAN+rVV10, touch or overlap only slightly, and that functional can close a real gap."]}, "run_times": {"relaxation_and_ground_state": ["The learned potential PET-OMat, first guess at the structure, which DFT may not use (10 atoms): 11 s on 4 vCPUs (AMD EPYC).", "r²SCAN+rVV10 single point, 2 runs (10 atoms): 14 s (48 k-points, spin-polarised) and 17 s (240 k-points, light settings) on 4 vCPUs (AMD EPYC).", "r²SCAN+rVV10 single point, 19 runs (spin-polarised, light settings): from 9 s (10 atoms, 240 k-points) to 59 s (20 atoms, 144 k-points) on 16 vCPUs (AMD EPYC), summing to 9.1 min.", "r²SCAN+rVV10 relaxation, 5 runs (spin-polarised): from 25 s (10 atoms, 200 k-points, 9 steps) to 3.8 min (20 atoms, 108 k-points, 8 steps) on 16 vCPUs (AMD EPYC), summing to 8.4 min.", "r²SCAN+rVV10 single point, 2 runs (spin-polarised, light settings): 54 s (10 atoms, 240 k-points) and 3.3 min (20 atoms, 120 k-points) on 16 vCPUs.", "r²SCAN+rVV10 single point with band energies, 2 runs (20 atoms, 240 k-points, spin-polarised): 96 s (bands at 24 k-points) and 2.2 min (bands at 88 k-points) on 16 vCPUs (AMD EPYC).", "r²SCAN+rVV10 single point with density of states (20 atoms, 50 k-points, 400-point k-mesh for the density of states, spin-polarised): 2.6 min on 16 vCPUs (AMD EPYC).", "r²SCAN+rVV10+SOC single point with density of states (20 atoms, 50 k-points, 400-point k-mesh for the density of states): 26 min on 16 vCPUs (AMD EPYC).", "r²SCAN+rVV10+SOC single point with band energies (20 atoms, 50 k-points, bands at 12 k-points): 68 s on 16 vCPUs (AMD EPYC).", "Together these used 15 vCPU-hours."]}}